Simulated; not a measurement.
{"formula": "ScRuRhGa", "space_group": "F-43m", "property": "relaxed structure and formation energy", "method": {"name": "r²SCAN", "program": "dft", "known_error": "On alloys and other crystals with few anions or none in our tests, it missed measured formation enthalpies by 0.05 eV per atom and volumes by 1.5% on average. Its competing phases and elements may have used any of our builds. Put on one zero, their energies agreed within 0.13 meV per atom in nine of ten, but about one magnetic run in fifty ended in another state."}, "notes": ["A learned potential took the relaxation's first steps, and DFT finished it. No distortion of lower symmetry was looked for, except any that an order of spins or orbitals brings, so the crystal may be unstable against one.", "The hull is built from a list of measured and predicted phases of these elements, in the same method. Most of those were relaxed by a learned potential and then loosely by DFT, which in a few left the potential's cell as it was.", "In our tests the cohesive energies of 22 transition metals missed by 0.4 eV per atom on average, and a compound carries its elements' errors in proportion.", "The states at the Fermi level are averaged over about 0.1 eV.", "The formation energy is relative to hcp Sc (ferromagnetic in r²SCAN, unlike the real metal; the moments lower that metal by about 40 meV per Sc atom), hcp Ru, fcc Rh and α-Ga."], "structure": {"cell": {"a": 6.186}, "sites": [["Sc", "4a", 0, 0, 0], ["Ru", "4c", 0.25, 0.25, 0.25], ["Rh", "4d", 0.75, 0.75, 0.75], ["Ga", "4b", 0.5, 0.5, 0.5]], "relaxed_in": "r²SCAN", "before_relaxation": {"source": "a calculated one from the Alexandria database", "space_group": "F-43m", "cell": {"a": 6.238}, "sites": [["Sc", "4a", 0, 0, 0], ["Ru", "4c", 0.25, 0.25, 0.25], ["Rh", "4d", 0.75, 0.75, 0.75], ["Ga", "4b", 0.5, 0.5, 0.5]]}}, "values": {"formation_energy_eV_per_atom": -0.762, "energy_above_hull_meV_per_atom": 25, "cohesive_energy_eV_per_atom": 5.41, "band_gap_eV": 0.0, "states_at_fermi_level_per_eV_per_atom": 0.61, "unenhanced_sommerfeld_coefficient_mJ_per_K2_per_mol_of_atoms": 1.45, "density_g_per_cm3": 8.94, "volume_Å3_per_atom": 14.8, "magnetic_order": "none", "dimensions_of_bonding": 3, "is_polar": false, "nearest_neighbours_Å": {"Ru–Ga": 2.68, "Sc–Rh": 2.68, "Sc–Ru": 2.68}, "neighbours": {"Sc": "4 Ru at 2.68 Å, 4 Rh at 2.68 Å and 6 Ga at 3.09 Å", "Ru": "4 Ga at 2.68 Å, 4 Sc at 2.68 Å and 6 Rh at 3.09 Å", "Rh": "4 Sc at 2.68 Å, 4 Ga at 2.68 Å and 6 Ru at 3.09 Å", "Ga": "4 Ru at 2.68 Å, 4 Rh at 2.68 Å and 6 Sc at 3.09 Å"}, "lowest_mixture_of_other_formulas": [{"formula": "ScRu3Ga2", "space_group": "P-3m1", "share_of_atoms": 0.45, "formation_energy_eV_per_atom": -0.488, "structure_is_by_analogy": true}, {"formula": "ScRh2Ga", "space_group": "Fm-3m", "share_of_atoms": 0.4, "formation_energy_eV_per_atom": -1.038, "structure_is_from": "the Materials Project"}, {"formula": "Sc3RuRh2", "space_group": "P-3m1", "share_of_atoms": 0.15, "formation_energy_eV_per_atom": -0.939, "structure_is_by_analogy": true}], "energy_above_that_mixture_meV_per_atom": 14}, "notes_on_the_results": {"notes": ["The crystal lies 25 meV per atom above another structure of this formula, one from Alexandria in space group Pmmm. That structure has a formation energy of −0.787 eV per atom and 14.7 Å³ per atom, and is listed with 4 atoms in its primitive cell. On its own mesh of k-points, that structure's gap is zero in r²SCAN.", "No lower state came from starting with parallel or opposed spins."]}, "run_times": {"relaxation_and_ground_state": ["The learned potential PET-MAD, first guess at the structure, which DFT may not use (4 atoms): 17 s on 4 vCPUs (AMD EPYC).", "r²SCAN single point, 7 runs: from 5 s (4 atoms, 8×8×8 k-mesh, light settings) to 17 s (8 atoms, 256 k-points, spin-polarised, light settings) on 4 vCPUs (AMD EPYC), summing to 64 s.", "r²SCAN relaxation, 2 runs (4 atoms, 3 steps): 8 s (9×9×9 k-mesh) and 15 s (15×15×15 k-mesh) on 4 vCPUs (AMD EPYC).", "r²SCAN single point with band energies (4 atoms, 9×9×9 k-mesh, bands at 132 k-points): 8 s on 4 vCPUs (AMD EPYC).", "Together these used 7.5 vCPU-minutes."]}}